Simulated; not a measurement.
{"formula": "CrSnO(BO3)", "space_group": "Pnma", "property": "Bader charges", "method": {"name": "r²SCAN+U (U = 1 eV on Cr), with Bader's analysis of the density", "program": "our DFT code", "known_error": "In our tests on over 100 crystals, our DFT code's and VASP's mean charges of an element differed by 0.01 e in the median, and by about 0.3 e at most, in perchlorates, where our DFT code's match a calculation with all the electrons."}, "notes": ["Sites are numbered by element in the order of the structure's list, and are given only where an element's atoms differ by 0.05 e or more.", "A Bader charge is not an oxidation state: in a salt it's usually smaller, and in an alloy it also counts how the atoms share the space.", "Our own script averages the atoms' charges, and gives any maximum of the density on a bond between two like atoms of a non-metal or metalloid to those atoms.", "The values leave out spin–orbit coupling.", "The remaining notes are on the crystal's structure and ground state.", "In our tests on oxides, the gap in r²SCAN with a U missed measured ones by 0.5 eV on average, and was about as often too wide as too narrow.", "r²SCAN+U can choose the wrong magnetic order, or give one to a crystal that really has none."], "structure": {"cell": {"a": 7.255, "b": 5.869, "c": 7.888}, "sites": [["Cr", "4a", 0, 0, 0], ["Sn", "4c", 0.092, 0.25, 0.3607], ["B", "4c", 0.2792, 0.25, 0.7705], ["O", "4c", 0.1642, 0.25, 0.9091], ["O", "4c", 0.3978, 0.25, 0.3676], ["O", "8d", 0.162, 0.5469, 0.2012]], "relaxed_in": "r²SCAN+U (U = 1 eV on Cr)", "starting_structure": "a guess, made by putting other elements into another crystal's structure, and relaxing or resizing it with learned potentials"}, "values": {"mean_charges_e": {"Cr": 1.9, "Sn": 1.43, "B": 2.41, "O": -1.44}, "charges_of_unlike_sites_e": {"O1": -1.48, "O2": -1.28, "O3": -1.49}, "mean_basin_volumes_Å3": {"Cr": 7.7, "Sn": 22.6, "B": 1.6, "O": 13.0}}, "ground_state": {"method": "r²SCAN+U", "program": "our DFT code", "energy_above_hull_meV_per_atom": 0, "magnetic_order": "antiferromagnetic"}, "run_times": {"this_property": ["Our DFT code, r²SCAN+U single point with Bader charges (28 atoms, 128 k-points, spin-polarised): 65 s on 16 vCPUs (AMD EPYC)."]}}